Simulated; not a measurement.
{"formula": "Mg5SnO4(BO3)2", "space_group": "C2/m", "property": "orbital make-up of the electronic states", "method": {"name": "r²SCAN, with Löwdin's projections of the states", "program": "our DFT code", "known_error": "In our tests on 61 crystals, our DFT code and VASP agreed within 0.05 eV on a centre and 1 point on a share nine times in ten, but another choice of orbitals often changes a share by 10 to 60% of itself, and typically moves a centre by 0.1 eV, or by 0.3 for an early metal's d and 0.7 for a metal's p."}, "notes": ["Our DFT code projects the states on free atoms' orbitals, made orthogonal by Löwdin's method, and our own script averages over energy, so counts and shares are approximate.", "A shell's centre is the mean energy of the middle 80% of its filled states, over all its element's atoms, and its marks are the means around their 10% and 90% points. Its count includes its share of the bonds, so a formally empty shell has one too.", "What a shell has below the lowest energy that is counted, as in the 2s bands of N, O and F, is left out, so its count can be short.", "Energies are from the valence-band top, and states are counted down to −12 eV, or −17 for Sn 5s. A shell may have gaps between its marks, so its centre is a mean and needn't be a level. Weight in a distant band can pull a mark far out, and the centre too.", "The shares of the highest filled and the lowest empty state are means over any states that are degenerate with them. Those within 0.3 eV can differ, since a flatter band nearby can outweigh that state.", "These states are calculated without spin–orbit coupling, which would split Sn 5p.", "The remaining notes are on the crystal's structure and ground state.", "The gap in r²SCAN is typically 20 to 30% too narrow, by our tests."], "caution": "Some of these results are doubtful; see the notes after them.", "structure": {"cell": {"a": 18.701, "b": 6.117, "c": 15.509, "beta": 127.07}, "sites": [["Mg", "4g", 0, 0.2395, 0], ["Mg", "4h", 0, 0.2413, 0.5], ["Mg", "4i", 0.0583, 0, 0.3797], ["Mg", "4i", 0.177, 0, 0.1177], ["Mg", "4i", 0.2431, 0, 0.9981], ["Mg", "4i", 0.2451, 0, 0.5002], ["Mg", "8j", 0.1391, 0.2526, 0.782], ["Mg", "8j", 0.1429, 0.2449, 0.282], ["Sn", "4i", 0.3221, 0, 0.8843], ["Sn", "4i", 0.437, 0, 0.6136], ["B", "4i", 0.0397, 0, 0.8588], ["B", "4i", 0.1809, 0, 0.6381], ["B", "4i", 0.3161, 0, 0.3577], ["B", "4i", 0.4553, 0, 0.1391], ["O", "4i", 0.0465, 0, 0.2371], ["O", "4i", 0.0527, 0, 0.9567], ["O", "4i", 0.0959, 0, 0.5429], ["O", "4i", 0.1121, 0, 0.8552], ["O", "4i", 0.1907, 0, 0.7355], ["O", "4i", 0.2426, 0, 0.3585], ["O", "4i", 0.2572, 0, 0.6439], ["O", "4i", 0.3067, 0, 0.2629], ["O", "4i", 0.3831, 0, 0.1411], ["O", "4i", 0.4035, 0, 0.4554], ["O", "4i", 0.4473, 0, 0.044], ["O", "4i", 0.4577, 0, 0.7647], ["O", "8j", 0.0197, 0.2536, 0.6429], ["O", "8j", 0.1232, 0.254, 0.1429], ["O", "8j", 0.155, 0.2582, 0.4229], ["O", "8j", 0.2321, 0.2583, 0.0771]], "relaxed_in": "r²SCAN", "starting_structure": "a calculated one from the Alexandria database"}, "values": {"filled_shells": {"Sn 5s": {"electrons_per_atom": 0.7, "centre_eV": -6.33, "lower_mark_eV": -12.9, "upper_mark_eV": -3.9}, "Sn 5p": {"electrons_per_atom": 0.9, "centre_eV": -3.56, "lower_mark_eV": -5.9, "upper_mark_eV": -1.8}, "B 2p": {"electrons_per_atom": 1.0, "centre_eV": -4.23, "lower_mark_eV": -5.4, "upper_mark_eV": -2.3}, "O 2p": {"electrons_per_atom": 5.2, "centre_eV": -2.14, "lower_mark_eV": -5.3, "upper_mark_eV": -0.4}}, "shares_within_0.3_eV_of_the_valence_band_top_percent": {"O 2p": 98, "the rest": 2}, "shares_within_0.3_eV_of_the_conduction_band_bottom_percent": {"Sn 5s": 24, "O 2p": 16, "the rest": 59}, "shares_of_the_highest_filled_state_percent": {"O 2p": 98, "the rest": 2}, "shares_of_the_lowest_empty_state_percent": {"Sn 5s": 23, "O 2p": 13, "the rest": 64}}, "ground_state": {"method": "r²SCAN", "program": "our DFT code", "energy_above_hull_meV_per_atom": 0, "magnetic_order": "none"}, "notes_on_the_results": {"notes": ["The rest of the states lies in shells that aren't named, such as most elements' outer s, or in no orbital, as between the atoms. At the conduction-band bottom it is so large that the named shells are a poor description. Most metals' empty p shells aren't projected on, so their neighbours' counts and shares take in part of that weight."]}, "run_times": {"this_property": ["Our DFT code, r²SCAN single point with density of states (72 atoms, 5×5×5 k-mesh, 10×10×10 k-mesh for the density of states): 11 min on 16 vCPUs (AMD EPYC)."]}}